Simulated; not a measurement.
{"formula": "RbHg2MnCl8", "space_group": "P-1", "property": "magnetic ground state among collinear orders", "method": {"name": "r²SCAN+U+rVV10 (U = 1.7 eV on Mn)", "program": "dft", "known_error": "On oxides and halides with a U in our tests, it told rightly whether a magnet has a net moment or is an antiferromagnet in 158 of 184, missed measured ordered moments by 0.3 μB on average, and gave an order to 10 of 11 that really have none. Its competing phases and elements may have used any of our builds. Put on one zero, their energies agreed within 0.13 meV per atom in nine of ten, but about one magnetic run in fifty ended in another state."}, "notes": ["The moments are spins alone, and a site's is that within a sphere whose radius is about 0.4 of its atom's shortest bond.", "A label such as Cl1 counts that element's sites, in the structure's order.", "The values with spin–orbit coupling rest on a further run, with no atom moved and the spins started along c. All the others leave it out.", "In our tests on five chlorides and bromides, the gap in r²SCAN with a U was up to 1.5 eV too narrow."], "caution": "Some of these results are doubtful; see the notes after them.", "structure": {"cell": {"a": 6.342, "b": 6.227, "c": 8.505, "alpha": 71.75, "beta": 80.28, "gamma": 79.7}, "sites": [["Rb", "1a", 0, 0, 0], ["Hg", "2i", 0.4715, 0.5209, 0.7698], ["Mn", "1g", 0, 0.5, 0.5], ["Cl", "2i", 0.0723, 0.5668, 0.7748], ["Cl", "2i", 0.2518, 0.7469, 0.3468], ["Cl", "2i", 0.2637, 0.198, 0.5342], ["Cl", "2i", 0.5165, 0.7999, 0.9124]], "relaxed_in": "r²SCAN+U+rVV10 (U = 1.7 eV on Mn)", "starting_structure": "a calculated one from the Alexandria database"}, "values": {"magnetic_order": "antiferromagnetic", "kind_of_order_is_decided_in_this_method": false, "net_moment_μB_per_formula_unit": 0.0, "site_moments_μB": {"Mn": [3.74, -3.74], "Cl1": [0.04, -0.04], "Cl2": [0.03, -0.03], "Cl3": [0.04, -0.04]}, "with_spin_orbit": {"sizes_of_spin_moments_μB": {"Mn": 3.74}}, "without_it_on_the_same_k_points": {"sizes_of_spin_moments_μB": {"Mn": 3.74}}, "list_of_orders": [{"order": "the ground state's order (spins opposed in all of the Mn–Mn pairs at 6.23 Å, none at 6.34 Å and all at 8.51 Å)", "energy_meV_per_magnetic_atom": -0.4}, {"order": "spins opposed in none of the Mn–Mn pairs at 6.23 Å, all at 6.34 Å and all at 8.51 Å", "energy_meV_per_magnetic_atom": -0.4}, {"order": "spins opposed in all of the Mn–Mn pairs at 6.23 Å, none at 6.34 Å and none at 8.51 Å", "energy_meV_per_magnetic_atom": -0.2}, {"order": "spins opposed in none of the Mn–Mn pairs at 6.23 Å, none at 6.34 Å and all at 8.51 Å", "energy_meV_per_magnetic_atom": -0.2}, {"order": "parallel spins", "energy_meV_per_magnetic_atom": 0}]}, "ground_state": {"method": "r²SCAN+U+rVV10", "program": "dft", "energy_above_hull_meV_per_atom": 45}, "notes_on_the_results": {"notes": ["By their coarse meshes of k-points, the list's energies can be several meV off.", "The lowest orders that were compared lie within 1 meV per magnetic atom of each other, so in this method the crystal would order only below about 10 K, if at all, unless other pairs of spins couple more strongly.", "The crystal's relaxation moved far from the starting structure.", "The magnetic order is undecided, since the lowest states are too close to rank with confidence. One of them has a net moment of 4.0 μB per formula unit, and the values are for another. Spins are opposed in all of the Mn–Mn pairs at 6.23 Å and in none at 6.34 Å. The spins form alternating (011) layers, 5.6 Å apart. With its spins parallel, the net moment is 4.00 μB per formula unit, which counts the spin outside the spheres too.", "This is the lowest state found from 12 collinear starts. The list's distances and energies, per Mn, are from rougher runs with fewer k-points, on the structure relaxed from parallel spins. With the full k-points, and relaxed only where that promised a gain, this state lies 0.4 meV per Mn below parallel spins. Relaxing this order promised next to no gain, so its structure is the one to which the parallel start relaxed. The gap depends on the order: in r²SCAN+U+rVV10 and on the same k-points, another state, with a net moment of 4.0 μB per formula unit, has a gap that is 0.27 eV narrower. In the rougher runs, an opposed order at −0.4 meV per Mn has a gap in r²SCAN+U+rVV10 that is 0.36 eV wider than parallel spins'. The list leaves out further states, from −0.1 up.", "The electrons with a U may settle in several states, and this is the lowest that a search found in this cell."]}}